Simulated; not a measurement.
{"material": "amorphous SiO₂/largely crystalline HfO₂ with an oxide layer of 50% Ba and 50% Tl, at 10.9×10¹⁴ cations/cm²", "family": "thinner and thicker dipole layers between amorphous silica and largely crystalline hafnia", "design": {"dopant": "Tl", "codopant": "Ba", "share": 50, "cations": 12}, "added_cations_1e14_per_cm2": {"Ba": 5.44, "Tl": 5.44}, "method": "Learned potentials made this structure. NEP89 quenched the two films, and PET-MAD relaxed them, and then, with every mass set to 25 u, melted the middle of the stack at 5000 K, held it at 3200 K for 4.5 ps, cooled it to 1400 K in 9 ps and then to 100 K, and relaxed it. r²SCAN at 500 eV (PAW, Γ point, dipole correction) then relaxed it for up to 12 steps, towards 0.12 eV/Å. Atoms tagged 0 stayed where the potentials put them, and those tagged 2 moved as one body. The undoped stacks' and crystalline oxides' values were calculated beforehand in the DFT code, with the same PAW files. A threshold shift is the vacuum step of a blank, which is the same stack with a layer of HfO₂, less this stack's. The blank's layer has as many cations as this one. What HSE06 adds to the blank is taken from a blank with eight. No cell was tested for whether bonds still join the silica to the hafnia.", "check_against_measurements": "At this dose the method failed its check. With La, Al and Y, mean shifts from the blank were 0.37 V off, where predicting no shift gives 0.29, though the three came out in the measured order. From the stack with no layer, which wasn't the check's zero, they were 0.20 V off. The measured values were interpolated or scaled from other doses, and the other elements and quantities are unchecked at this one. No measured shift was compared for Ba. No measured shift was compared for Tl.", "limits": "There is no silicon channel, gate metal or fixed charge, and the layer was put at the interface by hand. The potentials have no explicit long-range electrostatics. PET-MAD's energies favour large dipoles more than r²SCAN's do, so it probably exaggerates differences between layers. The slab's free faces can set its gap. The melt's height is fixed by an assumed volume for each oxide, which the added thickness mostly repeats.", "note": "This is one small glass. Its step scatters from glass to glass by 0.6 to 1.2 V, depending on the layer, so only the mean of many is a prediction. A state's shares are as the DFT code divides it among the atoms, and another division would give other shares.", "zero_of_the_shifts": "The blank only adds HfO₂ to HfO₂, which should shift nothing, yet its vacuum step lies 0.41 ± 0.05 V from that of the stack with no layer, for an unknown cause. So the zero of these shifts is unsure by about that much, and those from the blank were mostly more negative than the measured ones.", "threshold_shift_of_all_cells_V": {"mean": -1.543, "standard_error": 0.081, "cells": 124, "mean_from_the_stack_with_no_layer": -1.138}, "r2SCAN": {"vacuum_step_hafnia_less_silica_eV": 0.315, "slab_gap_eV": 2.473, "highest_filled_state_shares": {"O": 0.65, "Si": 0.0, "Hf": 0.04, "Tl": 0.28, "Ba": 0.02}, "lowest_empty_state_shares": {"O": 0.28, "Si": 0.01, "Hf": 0.01, "Tl": 0.63, "Ba": 0.07}, "threshold_shift_V": -2.058, "largest_force_left_eV_per_angstrom": 0.09, "dopants": {"Ba": {"effective_coordination_number": 5.52, "oxygen_bond_angstrom": 2.679, "share_of_its_oxygens_on_Si": 0.46, "share_of_its_oxygens_on_Hf": 0.61}, "Tl": {"effective_coordination_number": 3.04, "oxygen_bond_angstrom": 2.494, "share_of_its_oxygens_on_Si": 0.28, "share_of_its_oxygens_on_Hf": 0.78}}, "Si_O_Si_bridges": 44, "oxygens_on_one_Si": 8, "O_O_bonds": 0}, "structure_from_the_learned_potentials": {"cell_angstrom": [10.5, 10.5, 31.0], "elements": "O O O O Si O O Si Si Si O O Si O O O O Si Si O O O O O Si Si O Si O O O O O Si Si Si O Si Si Si Si O O O O O O Si O O O O O O O O O O Si Si Si O O Si O O Si O O O Si O O O O O Hf O O Hf O O O O Hf O O O O O O O Hf O Hf O Hf O O Hf O O Hf Hf Hf Hf O Hf Hf O O Hf O O Hf O O O O O O Hf Hf O Hf O O O O O Hf Hf Hf O O Hf O Hf O O Hf O O O Tl Ba O Tl O O Tl Tl O O Ba Ba Tl Ba O O Tl Ba O O Ba", "tags": "101101000001100010010001011001010111111110001101100101011110111010010001211112222122122111112211122211121112211212122121211121121212222212211222111111111111111111111", "positions_angstrom": [[2.515, 6.854, 10.274], [8.428, 9.501, 7.492], [1.224, 2.605, 9.696], [2.232, 3.361, 16.678], [6.46, 1.243, 6.016], [6.644, 3.731, 11.764], [7.334, 5.438, 5.733], [0.918, 10.482, 6.53], [5.293, 10.36, 8.26], [8.407, 6.592, 6.191], [3.147, 2.494, 6.099], [8.948, 4.732, 12.343], [6.509, 7.867, 10.967], [2.041, 4.934, 6.069], [6.105, 4.55, 7.982], [6.341, 0.931, 7.608], [5.168, 10.399, 9.86], [0.314, 2.493, 8.342], [7.405, 8.448, 8.188], [1.745, 10.061, 10.222], [0.814, 1.424, 7.252], [8.409, 8.034, 5.361], [5.873, 8.886, 7.799], [3.792, 6.163, 12.504], [0.693, 5.272, 6.937], [5.151, 10.293, 11.47], [5.495, 1.344, 11.976], [3.574, 0.929, 6.144], [9.287, 2.164, 8.736], [5.337, 2.739, 9.748], [3.861, 0.274, 7.62], [3.682, 9.95, 12.037], [2.281, 0.068, 5.632], [0.528, 9.467, 9.322], [3.864, 3.124, 16.605], [0.008, 5.155, 12.147], [7.176, 6.502, 11.523], [1.028, 6.62, 9.7], [9.072, 1.254, 10.057], [7.362, 5.109, 12.402], [2.096, 10.31, 11.802], [7.872, 6.982, 7.683], [10.147, 10.115, 5.581], [5.003, 0.852, 5.346], [6.242, 9.17, 11.968], [0.181, 7.981, 9.798], [0.218, 3.897, 7.601], [6.333, 2.35, 10.966], [2.035, 1.486, 11.952], [9.927, 5.966, 6.166], [1.153, 6.205, 8.164], [4.51, 5.054, 10.282], [7.592, 0.254, 5.355], [1.174, 9.604, 12.873], [3.555, 4.084, 8.109], [7.54, 1.408, 10.485], [5.006, 7.551, 10.455], [6.822, 5.44, 13.842], [0.891, 2.429, 11.28], [6.264, 4.364, 6.351], [3.924, 6.442, 10.941], [9.693, 10.318, 9.712], [0.206, 5.554, 10.584], [4.898, 4.13, 9.023], [9.901, 1.805, 11.364], [6.743, 2.852, 5.901], [3.355, 4.049, 6.484], [0.963, 3.767, 12.2], [0.94, 9.397, 7.734], [4.732, 4.597, 5.795], [8.635, 9.6, 5.883], [7.467, 8.433, 9.799], [4.645, 9.476, 23.839], [9.216, 7.614, 17.555], [0.907, 5.871, 19.897], [5.987, 7.741, 21.294], [9.922, 4.256, 20.305], [7.414, 0.729, 25.599], [2.116, 9.474, 23.633], [0.874, 2.476, 25.221], [7.414, 7.732, 25.61], [9.85, 0.031, 18.201], [7.414, 4.224, 25.605], [4.971, 4.23, 25.647], [2.174, 4.762, 18.354], [4.97, 7.724, 25.65], [4.65, 2.478, 23.834], [0.221, 9.249, 20.811], [8.638, 0.637, 22.019], [8.672, 5.807, 19.924], [3.46, 4.252, 21.967], [7.605, 5.387, 16.67], [6.119, 2.476, 25.227], [9.892, 9.475, 23.842], [4.894, 4.197, 20.059], [4.32, 4.241, 17.76], [7.244, 2.424, 21.455], [4.972, 0.728, 25.65], [7.365, 5.984, 23.65], [6.118, 9.476, 25.231], [3.393, 5.654, 19.83], [2.804, 7.742, 21.807], [8.19, 9.516, 17.424], [0.869, 5.976, 25.223], [2.249, 2.488, 21.509], [2.066, 9.634, 21.385], [2.716, 9.798, 19.553], [3.531, 7.726, 24.118], [6.114, 5.977, 25.231], [6.169, 5.744, 19.522], [0.908, 1.283, 20.672], [8.778, 7.728, 24.132], [6.104, 4.246, 21.682], [7.364, 9.478, 23.646], [7.265, 6.038, 21.477], [4.648, 5.978, 23.831], [10.226, 4.23, 25.652], [1.942, 6.151, 17.092], [2.167, 7.729, 25.597], [3.219, 0.751, 22.01], [9.894, 5.98, 23.838], [2.173, 5.819, 21.472], [9.611, 0.336, 20.255], [0.902, 4.064, 21.646], [3.534, 4.227, 24.115], [7.904, 9.653, 19.741], [8.609, 4.255, 21.988], [2.121, 2.479, 23.633], [6.171, 0.67, 21.493], [2.167, 4.223, 25.59], [7.135, 9.34, 21.591], [3.536, 0.726, 24.116], [8.782, 4.228, 24.13], [10.227, 0.728, 25.65], [9.897, 2.48, 23.838], [0.872, 9.474, 25.223], [8.426, 7.705, 22.061], [8.784, 0.727, 24.127], [2.167, 0.724, 25.587], [6.187, 2.709, 19.649], [7.694, 6.486, 18.21], [2.118, 5.983, 23.637], [10.225, 7.724, 25.654], [7.369, 2.482, 23.644], [5.531, 0.325, 15.322], [3.798, 3.594, 12.853], [6.645, 8.03, 17.476], [10.45, 4.161, 16.055], [6.848, 0.456, 17.236], [3.168, 2.88, 19.745], [10.156, 0.483, 14.514], [7.768, 2.694, 17.645], [8.859, 2.41, 20.096], [4.098, 1.57, 16.947], [5.045, 0.511, 19.17], [8.862, 7.004, 14.87], [4.583, 7.708, 19.252], [1.618, 1.264, 18.058], [8.745, 9.458, 15.49], [0.37, 3.722, 18.536], [2.275, 7.608, 14.018], [5.227, 5.999, 15.794], [4.475, 3.582, 15.186], [0.426, 6.168, 13.288], [0.954, 8.052, 18.465]]}, "structure_after_r2SCAN": {"cell_angstrom": [10.5, 10.5, 31.0], "elements": "O O O O Si O O Si Si Si O O Si O O O O Si Si O O O O O Si Si O Si O O O O O Si Si Si O Si Si Si Si O O O O O O Si O O O O O O O O O O Si Si Si O O Si O O Si O O O Si O O O O O Hf O O Hf O O O O Hf O O O O O O O Hf O Hf O Hf O O Hf O O Hf Hf Hf Hf O Hf Hf O O Hf O O Hf O O O O O O Hf Hf O Hf O O O O O Hf Hf Hf O O Hf O Hf O O Hf O O O Tl Ba O Tl O O Tl Tl O O Ba Ba Tl Ba O O Tl Ba O O Ba", "tags": "101101000001100010010001011001010111111110001101100101011110111010010001211112222122122111112211122211121112211212122121211121121212222212211222111111111111111111111", "positions_angstrom": [[2.553, 6.857, 10.251], [8.428, 9.501, 7.492], [1.241, 2.566, 9.682], [2.838, 2.604, 16.778], [6.46, 1.243, 6.016], [6.748, 3.731, 11.685], [7.334, 5.438, 5.733], [0.918, 10.482, 6.53], [5.293, 10.36, 8.26], [8.407, 6.592, 6.191], [3.147, 2.494, 6.099], [9.028, 4.768, 12.39], [6.543, 7.852, 10.993], [2.041, 4.934, 6.069], [6.105, 4.55, 7.982], [6.341, 0.931, 7.608], [5.187, 10.396, 9.852], [0.314, 2.493, 8.342], [7.405, 8.448, 8.188], [1.797, 10.024, 10.206], [0.814, 1.424, 7.252], [8.409, 8.034, 5.361], [5.873, 8.886, 7.799], [3.777, 6.114, 12.508], [0.693, 5.272, 6.937], [5.205, 10.301, 11.466], [5.53, 1.357, 11.953], [3.574, 0.929, 6.144], [9.287, 2.164, 8.736], [5.361, 2.734, 9.72], [3.861, 0.274, 7.62], [3.75, 9.927, 12.03], [2.281, 0.068, 5.632], [0.558, 9.45, 9.332], [4.474, 2.466, 16.612], [0.108, 5.112, 12.134], [7.218, 6.497, 11.561], [1.059, 6.608, 9.708], [9.094, 1.24, 10.057], [7.421, 5.085, 12.405], [2.162, 10.254, 11.79], [7.872, 6.982, 7.683], [10.147, 10.115, 5.581], [5.003, 0.852, 5.346], [6.306, 9.187, 11.95], [0.201, 7.964, 9.802], [0.218, 3.897, 7.601], [6.37, 2.349, 10.932], [2.069, 1.423, 11.943], [9.927, 5.966, 6.166], [1.153, 6.205, 8.164], [4.526, 5.042, 10.282], [7.592, 0.254, 5.355], [1.278, 9.484, 12.842], [3.555, 4.084, 8.109], [7.554, 1.367, 10.458], [5.036, 7.527, 10.503], [6.844, 5.315, 13.849], [0.934, 2.374, 11.276], [6.264, 4.364, 6.351], [3.938, 6.417, 10.959], [9.725, 10.31, 9.699], [0.255, 5.514, 10.566], [4.898, 4.13, 9.023], [9.929, 1.786, 11.352], [6.743, 2.852, 5.901], [3.355, 4.049, 6.484], [1.023, 3.714, 12.178], [0.94, 9.397, 7.734], [4.732, 4.597, 5.795], [8.635, 9.6, 5.883], [7.479, 8.408, 9.794], [5.352, 8.689, 23.945], [9.816, 6.844, 17.629], [1.581, 5.082, 20.022], [6.688, 6.972, 21.44], [10.6, 3.491, 20.418], [8.121, -0.057, 25.705], [2.823, 8.687, 23.739], [1.581, 1.689, 25.328], [8.121, 6.945, 25.717], [10.562, -0.747, 18.325], [8.121, 3.438, 25.711], [5.678, 3.443, 25.754], [2.855, 3.957, 18.522], [5.677, 6.937, 25.756], [5.356, 1.691, 23.94], [0.903, 8.498, 20.95], [9.331, -0.138, 22.123], [9.328, 5.004, 19.976], [4.158, 3.461, 22.068], [7.985, 4.737, 16.735], [6.826, 1.69, 25.334], [10.599, 8.689, 23.948], [5.587, 3.438, 20.217], [4.945, 3.505, 17.827], [7.926, 1.633, 21.568], [5.679, -0.058, 25.756], [8.072, 5.198, 23.756], [6.824, 8.689, 25.337], [4.07, 4.875, 19.956], [3.489, 6.966, 21.874], [8.848, 8.803, 17.599], [1.576, 5.19, 25.33], [2.942, 1.708, 21.61], [2.758, 8.864, 21.491], [3.365, 9.03, 19.638], [4.238, 6.94, 24.225], [6.82, 5.19, 25.337], [6.812, 4.987, 19.656], [1.598, 0.539, 20.741], [9.485, 6.941, 24.238], [6.8, 3.468, 21.82], [8.071, 8.691, 23.752], [7.98, 5.26, 21.592], [5.355, 5.192, 23.937], [10.933, 3.443, 25.758], [2.662, 5.363, 17.23], [2.874, 6.943, 25.703], [3.912, -0.024, 22.103], [10.601, 5.193, 23.944], [2.853, 5.028, 21.598], [10.316, -0.414, 20.365], [1.594, 3.28, 21.754], [4.241, 3.441, 24.222], [8.61, 8.888, 19.846], [9.315, 3.498, 22.09], [2.828, 1.692, 23.739], [6.862, -0.115, 21.563], [2.874, 3.437, 25.696], [7.846, 8.565, 21.704], [4.243, -0.06, 24.222], [9.489, 3.442, 24.237], [10.934, -0.059, 25.757], [10.604, 1.693, 23.944], [1.579, 8.687, 25.329], [9.141, 6.911, 22.148], [9.491, -0.059, 24.234], [2.874, -0.062, 25.693], [6.857, 1.956, 19.762], [8.27, 5.746, 18.308], [2.825, 5.196, 23.743], [10.932, 6.938, 25.761], [8.076, 1.696, 23.75], [6.47, 0.034, 15.334], [3.921, 3.552, 13.036], [7.264, 7.365, 17.652], [11.225, 3.795, 16.241], [7.582, -0.186, 17.38], [3.837, 2.118, 19.822], [10.161, 0.108, 14.513], [8.486, 2.056, 17.795], [9.532, 1.642, 20.205], [4.819, 0.914, 16.874], [5.717, -0.208, 19.216], [9.144, 6.401, 14.994], [5.209, 6.991, 19.502], [2.305, 0.48, 18.109], [9.346, 8.805, 15.645], [1.034, 2.95, 18.633], [2.38, 7.579, 14.064], [5.563, 5.51, 16.133], [4.93, 3.095, 15.198], [0.617, 6.106, 13.244], [1.544, 7.258, 18.627]]}, "run_times": ["melt and quench of 2 cells with the learned potential PET-MAD, 64 runs (165 atoms): 3,746 to 5,618 s each on 4 vCPUs (AMD EPYC).", "r²SCAN relaxation, 124 runs (165 atoms): 135 to 843 s each on 16 vCPUs (AMD EPYC, Intel Xeon).", "HSE06 single point, 4 runs (165 atoms): 507 to 550 s each on 16 vCPUs (AMD EPYC)."]}